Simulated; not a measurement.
{"formula": "BaSnS2", "space_group": "P2_1/c", "property": "the gap and the moments in a hybrid functional", "method": {"name": "a hybrid functional, starting from the crystal as relaxed in r²SCAN+rVV10", "program": "dft", "settings": {"hybrid": "r2SCAN0"}, "run_in": "r²SCAN0", "as_run": ["The DFT code calculated the crystal as relaxed in r²SCAN+rVV10, with no atom moved, in r²SCAN0, which has 25% exact exchange at every range, with the rest of exchange and correlation from r²SCAN."], "in_general": "Bands and any moments are made self-consistent in the hybrid from the ground state's magnetic order, with atoms held and without spin–orbit coupling. The less a crystal screens, the more exact exchange it needs. In our tests against 125 nonmagnetic solids' measured gaps, HSE06 was mostly nearer where PBE0 gave under 5 eV, which averaged 0.5 too wide. PBE0 was nearer above. Beyond 6.5 eV both fell short. The DFT code gives the levels and the moments, and our own scripts find the band edges among them."}, "notes": ["The DFT code calculated the crystal as relaxed in r²SCAN+rVV10, with no atom moved, in r²SCAN0, which has 25% exact exchange at every range, with the rest of exchange and correlation from r²SCAN."], "structure": {"cell": {"a": 6.102, "b": 12.155, "c": 6.262, "beta": 97.26}, "sites": [["Ba", "4e", 0.063, 0.1188, 0.2594], ["Sn", "4e", 0.4527, 0.6317, 0.6979], ["S", "4e", 0.1311, 0.125, 0.7669], ["S", "4e", 0.4221, 0.6605, 0.1061]], "relaxed_in": "r²SCAN+rVV10", "starting_structure": "a measured one from the Crystallography Open Database"}, "values": {"band_gap_by_r²SCAN0_in_eV": 3.21}, "notes_on_the_results": {"notes": ["Band gap (r²SCAN0): 3.21 eV, indirect, from a point near k = (0.46, 0, −0.36) to the zone-boundary point k = (0.5, 0, 0). The least direct gap is 3.39 eV, at the zone-boundary point k = (0.5, 0, 0). r²SCAN+rVV10's own gap is 2.02 eV, and its least direct gap is 2.16 eV. Here k is in the reciprocal axes of the conventional cell."]}, "run_times": {"this_calculation": ["r²SCAN0 single point with band energies (16 atoms, 20 k-points, bands at 7 k-points): 30 s on 16 vCPUs (AMD EPYC)."]}}